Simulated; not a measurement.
{"formula": "C26H18N6O12", "space_group": "P-1", "property": "refractive index and optical absorption", "method": {"name": "r²SCAN+rVV10 by independent particles, moved to HSE06's gap, without excitons, local fields, phonons or spin–orbit coupling", "program": "dft", "known_error": "In our tests on three crystals of molecules or rare-gas atoms the refractive index was 6 to 9% too high, partly because their relaxed cells are denser than the measured ones."}, "notes": ["Local fields, which are strong in a molecule or a molecular ion, would lower the index most along its bonds, and can halve the birefringence, though they hardly changed a carbonate's.", "The onsets rest on HSE06's gap, which is too narrow in such crystals, and leave out excitons, which lower a real edge and so take back much of that error, or reverse it. In our two tests, that gap lay 0.3 and 0.4 eV above the measured edge of absorption.", "Coordinates of k are in the reciprocal axes of the conventional cell.", "The remaining notes are on the crystal's structure and ground state.", "In a crystal of molecules, the gap in r²SCAN+rVV10 was typically 35 to 45% narrower than by G₀W₀ in our tests."], "structure": {"cell": {"a": 4.664, "b": 9.211, "c": 14.598, "alpha": 104.98, "beta": 94.99, "gamma": 94.4}, "sites": [["C", "2i", 0.0107, 0.2528, 0.1789], ["C", "2i", 0.065, 0.7911, 0.2766], ["C", "2i", 0.07, 0.716, 0.4475], ["C", "2i", 0.0751, 0.6532, 0.954], ["C", "2i", 0.1052, 0.1756, 0.5672], ["C", "2i", 0.1025, 0.1403, 0.6538], ["C", "2i", 0.1154, 0.2562, -0.0021], ["C", "2i", 0.1947, 0.1553, 0.1333], ["C", "2i", 0.2316, 0.6797, 0.2927], ["C", "2i", 0.2344, 0.641, 0.379], ["C", "2i", 0.2511, 0.1553, 0.0405], ["C", "2i", 0.4158, 0.6028, 0.2175], ["C", "2i", 0.4402, 0.0562, 0.9861], ["H", "2i", 0.0342, 0.7386, 0.7484], ["H", "2i", 0.0679, 0.8234, 0.2106], ["H", "2i", 0.1626, 0.2642, 0.9279], ["H", "2i", 0.1977, 0.5794, 0.9853], ["H", "2i", 0.2374, 0.1216, 0.5137], ["H", "2i", 0.2994, 0.0843, 0.1718], ["H", "2i", 0.2737, 0.5822, 0.8253], ["H", "2i", 0.365, 0.5546, 0.3918], ["H", "2i", 0.4801, 0.0782, 0.9185], ["O", "2i", 0.0828, 0.2588, 0.4039], ["O", "2i", 0.2558, 0.5961, 0.5566], ["O", "2i", 0.2901, 0.0002, 0.75], ["O", "2i", 0.4294, 0.6488, 0.1449], ["O", "2i", 0.4335, 0.9686, 0.6097], ["O", "2i", 0.4577, 0.5035, 0.7618], ["N", "2i", 0.082, 0.6813, 0.5402], ["N", "2i", 0.1214, 0.6559, 0.8652], ["N", "2i", 0.2877, 0.028, 0.6723]], "relaxed_in": "r²SCAN+rVV10", "starting_structure": "a measured one from the Crystallography Open Database"}, "values": {"refractive_index_at_long_wavelengths": 1.88, "electronic_permittivity": 3.54, "refractive_index_at_589_nm": 1.98, "refractive_index_at_589_nm_by_polarisation": {"at 48° from a": 1.5, "at 11° from c": 2.06, "at 43° from a": 2.29}, "birefringence_at_long_wavelengths": 0.657, "birefringence_at_589_nm": 0.796, "abbe_number": 11, "onset_of_direct_absorption_at_1_per_μm_eV": 3.24, "onset_above_band_gap_eV": 0.28, "onset_of_direct_absorption_at_10_per_μm_eV": 3.39, "direct_absorption_at_589_nm_per_μm": 0, "efficiency_of_an_ideal_solar_cell_0.5_μm_thick_by_direct_absorption_percent": 3.2}, "ground_state": {"method": "r²SCAN+rVV10", "program": "dft", "energy_above_hull_meV_per_atom": 427, "magnetic_order": "none"}, "notes_on_the_results": {"notes": ["Every transition is moved up by 0.84 eV, which makes the least direct gap 2.98 eV, as in HSE06. The band gap in HSE06 is 2.96 eV, and without phonons nothing is absorbed between the two.", "The transition across r²SCAN+rVV10's least direct gap, at the zone-boundary point k = (0, 0.5, 0), is weak: its Kane energy 2|p|²/m is 0.01 eV, as a mean over polarisations. That is summed over the 2 transitions within about 0.03 eV of the lowest. The first transition at that point whose mean Kane energy is 1 eV or more lies 1.76 eV higher.", "Some polarisation reaches 1 per μm at 3.13 eV, and at 3.40 eV all of them do, a spread of 0.27 eV. The first polarisation lies at 44° from a and the last at 50° from a, 86° apart. In between, the strongest absorption falls back to 1.3 per μm, at 3.20 eV.", "Up to 10 eV, the mean ε₂, smoothed by 0.1 eV, has 5 peaks, of which the lowest in energy and the most prominent are 3.0 at 4.2 eV, 3.7 at 4.7 eV, 3.5 at 5.5 eV and 1.7 at 8.4 eV.", "Sunlight (AM1.5G) offers 2.1 mA/cm² above the band gap of 2.96 eV, of which a film 500 nm thick on a mirror, with no reflection at its front, absorbs 1.3. With only the radiative loss of a perfect absorber with that gap, a film's efficiency would be 3.2%.", "The remaining notes are on the crystal's structure and ground state.", "Its volume ends 5% smaller than in the measured structure from which it began. The calculation leaves out thermal and zero-point expansion."]}, "run_times": {"this_property": ["HSE06 single point with band energies (62 atoms, 20 k-points, bands at 9 k-points): 63 s on 32 vCPUs (Intel Xeon).", "r²SCAN+rVV10 single point with independent-particle optics (62 atoms, 36 k-points, 18-point k-mesh for the optics, 259 bands, k·p interpolation between the k-points): 87 s on 16 vCPUs (Intel Xeon).", "r²SCAN+rVV10 single point with independent-particle optics (62 atoms, 36 k-points, 1 k-point for the optics, 80 empty bands): 41 s on 16 vCPUs (Intel Xeon).", "Together these used 68 vCPU-minutes."]}}